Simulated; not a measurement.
{"material": "amorphous SiO₂/largely crystalline HfO₂ with an oxide layer of 75% Ge and 25% Mg", "family": "dipole layers between amorphous silica and largely crystalline hafnia", "design": {"dopant": "Mg", "codopant": "Ge", "share": 75}, "added_cations_1e14_per_cm2": {"Ge": 5.44, "Mg": 1.81}, "method": "Learned potentials made this structure. NEP89 quenched the two films, and PET-MAD relaxed them, and then, with every mass set to 25 u, melted the middle of the stack at 5000 K, held it at 3200 K for 4.5 ps, cooled it to 1400 K in 9 ps and then to 100 K, and relaxed it. r²SCAN at 500 eV (PAW, Γ point, dipole correction) then relaxed it for up to 12 steps, towards 0.12 eV/Å. Atoms tagged 0 stayed where the potentials put them, and those tagged 2 moved as one body. The undoped stacks' and crystalline oxides' values were calculated beforehand in the DFT code, with the same PAW files. A threshold shift is the vacuum step of a blank, which is the same stack with a layer of HfO₂, less this stack's.", "check_against_measurements": "This method missed its check: for six elements, differences between mean shifts were 0.32 V off, where 0.25 was allowed and predicting no change gives 0.44. That supports a large change's direction, and not its size. The other quantities are unchecked. No measured shift was compared for Ge.", "limits": "There is no silicon channel, gate metal or fixed charge, and the layer was put at the interface by hand. The potentials have no explicit long-range electrostatics. PET-MAD's energies favour large dipoles more than r²SCAN's do, so it probably exaggerates differences between layers. The slab's free faces can set its gap. The melt's height is fixed by an assumed volume for each oxide, which the added thickness mostly repeats.", "note": "This is one small glass. Its step scatters from glass to glass by 0.6 to 1.2 V, depending on the layer, so only the mean of many is a prediction. A state's shares are as the DFT code divides it among the atoms, and another division would give other shares.", "zero_of_the_shifts": "The blank only adds HfO₂ to HfO₂, which should shift nothing, yet its vacuum step lies 0.26 ± 0.05 V from that of the stack with no layer, for an unknown cause. So the zero of these shifts is unsure by about that much, and those from the blank were mostly more negative than the measured ones. This layer's mean shift is negative from the blank and positive from the stack with no layer, so the calculation doesn't show which way it moves a threshold.", "threshold_shift_of_all_cells_V": {"mean": -0.193, "standard_error": 0.07, "cells": 127, "mean_from_the_stack_with_no_layer": 0.063}, "r2SCAN": {"vacuum_step_hafnia_less_silica_eV": 0.645, "slab_gap_eV": 3.231, "highest_filled_state_shares": {"O": 0.94, "Si": 0.0, "Hf": 0.06, "Ge": 0.01, "Mg": 0.0}, "lowest_empty_state_shares": {"O": 0.65, "Si": 0.15, "Hf": 0.06, "Ge": 0.12, "Mg": 0.02}, "threshold_shift_V": -2.139, "largest_force_left_eV_per_angstrom": 0.066, "dopants": {"Ge": {"effective_coordination_number": 4.08, "oxygen_bond_angstrom": 1.776, "share_of_its_oxygens_on_Si": 0.17, "share_of_its_oxygens_on_Hf": 0.75}, "Mg": {"effective_coordination_number": 4.35, "oxygen_bond_angstrom": 2.0, "share_of_its_oxygens_on_Si": 0.71, "share_of_its_oxygens_on_Hf": 0.14}}, "Si_O_Si_bridges": 45, "oxygens_on_one_Si": 6, "O_O_bonds": 0}, "HSE06_on_that_structure": {"vacuum_step_hafnia_less_silica_eV": 0.637, "slab_gap_eV": 4.219}, "structure_from_the_learned_potentials": {"cell_angstrom": [10.5, 10.5, 29.0], "elements": "O Si Si O O Si Si O O Si O O Si O O O O O Si O O O O O O O O O Si O O Si O O O Si Si O O O Si O O O Si O O Si O O Si Si Si O Si O O O O Si O O Si Si Si O Si Si O O O O Hf Hf O Hf Hf O O O Hf Hf O O O O O O O O O O Hf O O O Hf Hf Hf O O O O O O Hf O Hf O O O O O O O O O Hf Hf Hf O O O Hf O O O Hf O O Hf Hf Hf O O Hf O O Hf O O Hf O Hf O O Ge O O O Ge Ge O O O O Ge Ge O Mg O Mg O Ge O O", "tags": "1000101111101001001100001010101011101111000010000101110001101010001001101211121122121222121222211212211122211212112222212111111212112122221111221111111111111111111111", "positions_angstrom": [[0.001, 10.42, 10.218], [2.773, 7.508, 6.162], [5.548, 6.995, 6.967], [3.584, 1.217, 7.908], [2.659, 1.901, 10.203], [3.217, 6.475, 8.673], [10.473, 4.852, 10.608], [3.005, 3.243, 12.443], [4.084, 10.285, 10.448], [4.526, 10.204, 12.033], [8.303, 2.495, 9.295], [2.497, 7.604, 7.762], [3.218, 2.196, 13.646], [8.548, 8.969, 6.005], [0.393, 4.509, 6.741], [1.014, 8.625, 11.918], [6.854, 7.806, 7.479], [10.115, 5.268, 9.104], [3.894, 1.144, 9.5], [5.118, 6.508, 13.727], [9.142, 8.653, 8.575], [6.147, 5.694, 6.205], [2.276, 0.732, 5.775], [8.913, 0.657, 7.542], [1.293, 3.96, 10.599], [10.33, 0.14, 5.397], [0.556, 0.339, 12.926], [8.212, 4.478, 7.448], [10.388, 9.967, 11.787], [4.796, 1.503, 5.625], [9.231, 4.057, 11.264], [2.027, 4.667, 6.695], [2.781, 6.812, 10.267], [8.723, 2.279, 14.667], [5.241, 2.002, 9.834], [0.05, 9.358, 8.995], [5.397, 3.62, 9.638], [3.507, 0.679, 12.941], [6.121, 10.369, 12.158], [4.795, 8.632, 15.369], [6.69, 4.342, 6.906], [7.545, 0.778, 5.281], [4.416, 7.71, 6.01], [2.776, 3.269, 6.285], [7.54, 0.284, 11.446], [5.593, 3.934, 8.048], [2.401, 5.958, 5.727], [9.656, 5.201, 7.557], [9.346, 6.672, 6.946], [7.812, 1.859, 11.764], [8.824, 0.057, 6.01], [2.738, 3.372, 10.865], [1.323, 7.372, 10.82], [0.752, 8.029, 9.512], [1.202, 10.078, 6.102], [2.55, 5.073, 8.183], [4.798, 6.534, 8.327], [0.393, 6.194, 11.42], [4.001, 4.215, 10.227], [6.364, 1.635, 6.038], [6.661, 4.035, 10.571], [6.475, 1.238, 7.62], [8.01, 3.13, 10.77], [3.366, 1.736, 6.392], [7.773, 1.135, 8.604], [0.888, 9.844, 7.693], [4.197, 7.791, 14.13], [8.456, 7.984, 7.27], [6.737, 3.186, 5.793], [4.03, 8.794, 12.775], [7.447, 0.107, 9.829], [1.851, 8.677, 5.509], [6.18, 0.478, 18.131], [4.64, 2.224, 23.293], [9.771, 0.644, 16.423], [8.095, 3.791, 19.15], [1.319, 8.598, 19.541], [2.888, 1.076, 23.717], [9.631, 2.557, 18.865], [4.445, 9.851, 18.198], [2.886, 10.142, 22.19], [6.392, 10.14, 22.188], [4.58, 4.251, 18.246], [4.639, 3.477, 21.711], [6.348, 4.573, 20.093], [6.391, 8.768, 23.658], [9.889, 8.766, 23.669], [8.15, 8.729, 21.706], [6.762, 0.392, 16.122], [2.887, 6.328, 23.718], [6.49, 2.267, 19.266], [4.639, 0.753, 21.902], [9.887, 4.887, 22.194], [8.139, 6.005, 21.898], [6.39, 1.075, 23.716], [2.832, 9.884, 20.1], [8.034, 8.728, 19.551], [4.639, 7.475, 23.29], [3.111, 5.747, 18.366], [1.131, 8.729, 21.706], [8.141, 3.479, 21.709], [1.855, 7.347, 17.411], [6.564, 7.423, 19.907], [1.659, 2.262, 17.305], [1.138, 0.756, 21.901], [2.886, 4.888, 22.196], [4.638, 6.002, 21.903], [0.97, 3.492, 19.614], [10.041, 9.801, 20.075], [6.39, 3.517, 23.664], [8.597, 5.09, 17.498], [8.141, 0.756, 21.898], [1.199, 4.917, 18.046], [9.842, 7.591, 18.857], [1.138, 3.478, 21.714], [2.885, 8.768, 23.658], [6.389, 6.327, 23.717], [8.141, 2.223, 23.292], [6.389, 4.889, 22.193], [10.259, 6.223, 17.491], [4.64, 8.727, 21.706], [4.456, 2.569, 14.539], [2.989, 7.297, 19.7], [4.775, 3.372, 16.358], [6.278, 4.511, 15.626], [1.297, 9.926, 18.03], [9.806, 4.702, 20.051], [8.14, 7.475, 23.289], [6.745, 8.844, 17.787], [9.885, 3.515, 23.668], [10.185, 0.66, 18.497], [2.938, 0.826, 18.491], [1.136, 7.476, 23.29], [2.72, 4.653, 20.047], [9.886, 6.323, 23.718], [9.889, 10.137, 22.192], [9.889, 1.072, 23.719], [1.136, 6.004, 21.902], [4.85, 8.382, 19.629], [3.775, 2.101, 19.726], [10.438, 7.206, 15.751], [8.541, 4.083, 15.56], [2.889, 3.518, 23.669], [1.138, 2.222, 23.296], [8.229, 0.108, 18.548], [8.764, 9.843, 12.024], [1.585, 3.443, 16.044], [2.633, 7.442, 14.453], [4.699, 7.041, 17.744], [1.504, 9.652, 15.199], [5.776, 7.944, 16.694], [6.551, 5.925, 14.586], [6.288, 9.97, 20.074], [7.712, 2.785, 17.011], [3.034, 4.451, 16.131], [1.256, 1.525, 19.566], [5.064, 3.287, 19.78], [8.184, 1.311, 16.055], [4.587, 1.649, 17.269], [2.099, 9.539, 13.354], [8.041, 5.293, 13.988], [0.397, 0.8, 14.841], [7.006, 7.146, 15.743], [1.485, 8.023, 15.797], [1.837, 2.244, 14.584], [0.073, 4.249, 15.704]]}, "structure_after_r2SCAN": {"cell_angstrom": [10.5, 10.5, 29.0], "elements": "O Si Si O O Si Si O O Si O O Si O O O O O Si O O O O O O O O O Si O O Si O O O Si Si O O O Si O O O Si O O Si O O Si Si Si O Si O O O O Si O O Si Si Si O Si Si O O O O Hf Hf O Hf Hf O O O Hf Hf O O O O O O O O O O Hf O O O Hf Hf Hf O O O O O O Hf O Hf O O O O O O O O O Hf Hf Hf O O O Hf O O O Hf O O Hf Hf Hf O O Hf O O Hf O O Hf O Hf O O Ge O O O Ge Ge O O O O Ge Ge O Mg O Mg O Ge O O", "tags": "1000101111101001001100001010101011101111000010000101110001101010001001101211121122121222121222211212211122211212112222212111111212112122221111221111111111111111111111", "positions_angstrom": [[0.091, 10.448, 10.179], [2.773, 7.508, 6.162], [5.548, 6.995, 6.967], [3.584, 1.217, 7.908], [2.715, 1.924, 10.202], [3.217, 6.475, 8.673], [10.512, 4.861, 10.607], [3.174, 3.309, 12.397], [4.205, 10.293, 10.373], [4.712, 10.221, 11.946], [8.293, 2.51, 9.266], [2.497, 7.604, 7.762], [3.598, 2.28, 13.569], [8.548, 8.969, 6.005], [0.393, 4.509, 6.741], [1.121, 8.648, 11.886], [6.854, 7.806, 7.479], [10.115, 5.268, 9.104], [3.943, 1.167, 9.493], [5.479, 6.582, 13.53], [9.142, 8.653, 8.575], [6.147, 5.694, 6.205], [2.276, 0.732, 5.775], [8.913, 0.657, 7.542], [1.345, 3.986, 10.604], [10.33, 0.14, 5.397], [0.834, 0.425, 12.799], [8.212, 4.478, 7.448], [10.556, 10.03, 11.763], [4.796, 1.503, 5.625], [9.281, 4.044, 11.233], [2.027, 4.667, 6.695], [2.797, 6.823, 10.252], [9.219, 2.454, 14.44], [5.286, 2.032, 9.829], [0.05, 9.358, 8.995], [5.43, 3.648, 9.644], [3.771, 0.75, 12.838], [6.297, 10.312, 12.109], [5.202, 8.729, 15.145], [6.69, 4.342, 6.906], [7.545, 0.778, 5.281], [4.416, 7.71, 6.01], [2.776, 3.269, 6.285], [7.69, 0.296, 11.444], [5.593, 3.934, 8.048], [2.401, 5.958, 5.727], [9.656, 5.201, 7.557], [9.346, 6.672, 6.946], [7.868, 1.88, 11.74], [8.824, 0.057, 6.01], [2.798, 3.404, 10.855], [1.345, 7.378, 10.81], [0.737, 8.018, 9.508], [1.202, 10.078, 6.102], [2.55, 5.073, 8.183], [4.798, 6.534, 8.327], [0.414, 6.209, 11.412], [4.029, 4.259, 10.169], [6.364, 1.635, 6.038], [6.702, 4.069, 10.559], [6.475, 1.238, 7.62], [8.042, 3.15, 10.751], [3.366, 1.736, 6.392], [7.773, 1.135, 8.604], [0.888, 9.844, 7.693], [4.526, 7.825, 13.997], [8.456, 7.984, 7.27], [6.737, 3.186, 5.793], [4.204, 8.808, 12.634], [7.547, 0.098, 9.827], [1.851, 8.677, 5.509], [6.726, 0.566, 17.893], [5.23, 2.33, 23.04], [10.276, 0.832, 16.24], [8.655, 3.896, 18.927], [1.896, 8.697, 19.313], [3.478, 1.181, 23.464], [10.177, 2.64, 18.699], [5.007, 9.926, 17.948], [3.476, 10.247, 21.937], [6.982, 10.246, 21.935], [5.147, 4.344, 17.995], [5.229, 3.583, 21.458], [6.927, 4.672, 19.837], [6.981, 8.873, 23.405], [10.479, 8.872, 23.416], [8.74, 8.835, 21.453], [7.275, 0.585, 15.869], [3.477, 6.434, 23.465], [7.029, 2.347, 19.019], [5.229, 0.858, 21.649], [10.477, 4.992, 21.941], [8.729, 6.111, 21.645], [6.98, 1.181, 23.463], [3.414, 9.975, 19.842], [8.59, 8.828, 19.313], [5.229, 7.58, 23.037], [3.688, 5.856, 18.143], [1.721, 8.834, 21.453], [8.731, 3.585, 21.456], [2.346, 7.471, 17.302], [7.131, 7.52, 19.618], [2.193, 2.478, 17.249], [1.728, 0.862, 21.648], [3.476, 4.994, 21.943], [5.228, 6.108, 21.65], [1.567, 3.537, 19.349], [10.609, 9.909, 19.836], [6.98, 3.622, 23.411], [9.077, 5.228, 17.278], [8.731, 0.861, 21.645], [1.794, 4.965, 17.718], [10.387, 7.688, 18.738], [1.728, 3.583, 21.461], [3.475, 8.874, 23.405], [6.979, 6.433, 23.464], [8.731, 2.328, 23.038], [6.979, 4.994, 21.94], [10.75, 6.278, 17.431], [5.23, 8.833, 21.453], [4.949, 2.67, 14.266], [3.566, 7.386, 19.498], [5.295, 3.453, 16.119], [6.786, 4.597, 15.366], [1.844, 10.031, 17.781], [10.419, 4.859, 19.727], [8.73, 7.58, 23.036], [7.32, 8.966, 17.473], [10.475, 3.62, 23.415], [10.723, 0.756, 18.293], [3.491, 0.92, 18.274], [1.726, 7.581, 23.038], [3.285, 4.755, 19.783], [10.476, 6.429, 23.465], [10.479, 10.242, 21.938], [10.479, 1.177, 23.466], [1.726, 6.109, 21.649], [5.408, 8.472, 19.405], [4.313, 2.217, 19.483], [10.838, 7.311, 15.711], [9.045, 4.266, 15.318], [3.479, 3.623, 23.416], [1.728, 2.327, 23.043], [8.767, 0.2, 18.309], [8.942, 9.915, 12.033], [2.079, 3.677, 15.997], [2.993, 7.45, 14.403], [5.239, 7.133, 17.493], [1.873, 9.731, 15.031], [6.268, 8.084, 16.441], [6.977, 6.026, 14.326], [6.843, 10.055, 19.818], [8.273, 2.958, 16.805], [3.6, 4.568, 15.88], [1.801, 1.572, 19.373], [5.626, 3.386, 19.537], [8.702, 1.495, 15.842], [5.083, 1.734, 17.021], [2.349, 9.576, 13.202], [8.482, 5.435, 13.708], [0.869, 0.964, 14.692], [7.445, 7.268, 15.438], [1.878, 8.136, 15.714], [2.322, 2.312, 14.601], [0.568, 4.38, 15.481]]}, "run_times": ["melt and quench of 2 cells with the learned potential PET-MAD, 64 runs (166 atoms): 1,960 to 6,501 s each on 4 vCPUs (AMD EPYC, Intel Xeon).", "r²SCAN relaxation, 128 runs (166 atoms): 92 to 930 s each on 16 vCPUs (AMD EPYC, Intel Xeon).", "HSE06 single point, 4 runs (166 atoms): 463 to 975 s each on 16 vCPUs (AMD EPYC, Intel Xeon)."]}